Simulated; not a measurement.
{"series": "Wet etching of GeH₂(OH)–TeGeH₃, with 3 further water molecules", "what_changes": "the etchant", "about": "These values are gathered from the members' own records, and the series may have further members that aren't given here. A pair of members is compared in the methods that have both. The methods disagree on it if two put it in opposite orders, each by more than any stated margin, and it's otherwise too close to tell if one is within that margin. Signs are counted likewise. A percentage is null where the mean size is within the margin. Agreement between methods doesn't show that they're right.", "quantities": [{"quantity": "the free-energy barrier at 25 °C, in kJ/mol, as the largest rise from the separate reactants, their complex or an intermediate", "methods_and_checks": ["Each cluster is a free molecule, whose name gives the bond that breaks after a dash, or as atoms 1 and 2 of its SMILES, and one step's rate isn't a film's etch rate. The functionals' values are def2-TZVPD single points by PySCF 2.15.1, in SMD water unless another continuum is named, on B3LYP-D4's structures, which a learned potential proposed, and with B3LYP-D4's vibrations. Any CCSD(T) is Psi4 1.11's DLPNO, with MP2's correction to the basis limit and ωB97M-V's solvation. The separate reactants are the cluster alone, and the etchant with its waters, each at 1 mol/L but for water, which is pure. Every method's barrier is along the path whose top is the lowest found by ωB97M-V, though it may start from a minimum beside that path, and every method's highest free energy is on that same path, which needn't be the lowest by the other methods. These calculations missed their check against measurements. ωB97M-V's barriers are 13 kJ/mol (17%) off on average for molecules in water, and order 49 of 53 clearly different pairs rightly, but its differences are about as far off as the measured ones are large. Against films' etch rates it's 27 kJ/mol (30%) off for Si, Ge and their compounds, and 44 (54%) too low for metals' oxides. It orders only 24 of 35 clear pairs of films rightly, and wrongly makes nitride faster than silica in dilute HF, and Ge slower than Si in H₂O₂.", {"for": ["OH⁻", "H₃O⁺ (hydrolysis)"], "about": "Water's own path also runs in such a bath, so a barrier above water's doesn't mean that this etchant slows the step."}, {"for": ["H₃O⁺ (hydrolysis)"], "about": "H₃O⁺ has to stay beside the bond, and one of its own few waters attacks, so its barrier is probably higher than in a bath. "}, {"for": ["HCl", "HBr"], "about": "The etchant's parts start together, and the cost of bringing them together from a dilute bath is left out."}, {"for": ["H₂O₂, as an oxidant"], "about": "In our oxidations by peroxides, ωB97M-V is on average 14 kJ/mol (about 12% of the barrier) above CCSD(T) at 100 highest saddles whose O–O is over 1.7 Å, by up to 49, but on average level with it at 292 shorter ones. So a barrier with a long O–O is probably too high, and its choice between two mechanisms with unlike O–O lengths is unreliable."}, {"for": ["H₂O₂, as an oxidant", "Br₂, as an oxidant"], "about": "The products' complex is the lowest oxidised form that was found, which may lie further steps beyond the last saddle."}], "members": [{"member": "water", "note": "Direct.", "ωB97M-V": 67.7, "PBE0-D3(BJ)": 60.8, "r²SCAN-D4": 55.9, "LC-ωPBE-D3(BJ)": 66.4, "ωB97M-V in C-PCM": 70.4}, {"member": "OH⁻", "note": "Direct.", "ωB97M-V": 47.2, "PBE0-D3(BJ)": 47.8, "r²SCAN-D4": 41.9, "LC-ωPBE-D3(BJ)": 52.6, "ωB97M-V in C-PCM": 34.4}, {"member": "H₃O⁺ (hydrolysis)", "note": "Direct. Its record lists a doubt.", "ωB97M-V": 106.5, "PBE0-D3(BJ)": 101.3, "r²SCAN-D4": 98.2, "LC-ωPBE-D3(BJ)": 103.1, "ωB97M-V in C-PCM": 125.6}, {"member": "HF", "note": "Associative.", "ωB97M-V": 63.6, "PBE0-D3(BJ)": 66.0, "r²SCAN-D4": 61.8, "LC-ωPBE-D3(BJ)": 66.8, "ωB97M-V in C-PCM": 75.0}, {"member": "H₃PO₄", "note": "Direct. Its record lists a doubt.", "ωB97M-V": 73.5, "PBE0-D3(BJ)": 70.9, "r²SCAN-D4": 68.9, "LC-ωPBE-D3(BJ)": 73.9, "ωB97M-V in C-PCM": 79.8}, {"member": "HCl", "note": "Direct. Its zero leaves out the coming together of Cl⁻ and H₃O⁺ from a dilute bath, whose free energy is +22 kJ/mol by ωB97M-V at 1 mol/L, from three waters round each.", "ωB97M-V": 56.4, "PBE0-D3(BJ)": 52.0, "r²SCAN-D4": 56.8, "LC-ωPBE-D3(BJ)": 57.5, "ωB97M-V in C-PCM": 64.5}, {"member": "HBr", "note": "Direct. Its zero leaves out the coming together of Br⁻ and H₃O⁺ from a dilute bath, whose free energy is +25 kJ/mol by ωB97M-V at 1 mol/L, from three waters round each. Its record lists a doubt.", "ωB97M-V": 62.2, "PBE0-D3(BJ)": 58.2, "r²SCAN-D4": 63.3, "LC-ωPBE-D3(BJ)": 62.2, "ωB97M-V in C-PCM": 70.7}, {"member": "H₂O₂, as an oxidant", "note": "Oxidation in several steps. Its record lists a doubt.", "ωB97M-V": 121.7, "PBE0-D3(BJ)": 92.8, "r²SCAN-D4": 55.4, "LC-ωPBE-D3(BJ)": 142.5, "ωB97M-V in C-PCM": 125.3}, {"member": "Br₂, as an oxidant", "note": "Oxidation in several steps. Its record lists a doubt.", "ωB97M-V": 28.0, "PBE0-D3(BJ)": 23.0, "r²SCAN-D4": 29.6, "LC-ωPBE-D3(BJ)": 24.0, "ωB97M-V in C-PCM": 35.2}], "agreement": {"margin": 4.0, "all methods": {"on_each_member's_sign": {"agree": 9, "disagree": 0}, "on_each_pair's_order": {"agree": 25, "disagree": 6, "too_close_to_tell": 5}}, "PBE0-D3(BJ) against ωB97M-V": {"on_each_member's_sign": {"agree": 9, "disagree": 0}, "on_each_pair's_order": {"agree": 32, "disagree": 2, "too_close_to_tell": 2}, "mean_difference": -6.0, "mean_absolute_difference_as_percent_of_the_mean_size": 9.6, "mean_absolute_difference_in_changes_between_members_as_percent_of_their_mean_size": 26.0}, "r²SCAN-D4 against ωB97M-V": {"on_each_member's_sign": {"agree": 9, "disagree": 0}, "on_each_pair's_order": {"agree": 26, "disagree": 6, "too_close_to_tell": 4}, "mean_difference": -10.6, "mean_absolute_difference_as_percent_of_the_mean_size": 16.1, "mean_absolute_difference_in_changes_between_members_as_percent_of_their_mean_size": 55.9}, "LC-ωPBE-D3(BJ) against ωB97M-V": {"on_each_member's_sign": {"agree": 9, "disagree": 0}, "on_each_pair's_order": {"agree": 34, "disagree": 0, "too_close_to_tell": 2}, "mean_difference": 2.47, "mean_absolute_difference_as_percent_of_the_mean_size": 6.3, "mean_absolute_difference_in_changes_between_members_as_percent_of_their_mean_size": 22.9}, "ωB97M-V in C-PCM against ωB97M-V": {"on_each_member's_sign": {"agree": 9, "disagree": 0}, "on_each_pair's_order": {"agree": 31, "disagree": 1, "too_close_to_tell": 4}, "mean_difference": 6.01, "mean_absolute_difference_as_percent_of_the_mean_size": 12.7, "mean_absolute_difference_in_changes_between_members_as_percent_of_their_mean_size": 27.9}}}, {"quantity": "the path's highest free energy above the separate reactants at 25 °C, in kJ/mol", "methods_and_checks": ["Each cluster is a free molecule, whose name gives the bond that breaks after a dash, or as atoms 1 and 2 of its SMILES, and one step's rate isn't a film's etch rate. The functionals' values are def2-TZVPD single points by PySCF 2.15.1, in SMD water unless another continuum is named, on B3LYP-D4's structures, which a learned potential proposed, and with B3LYP-D4's vibrations. Any CCSD(T) is Psi4 1.11's DLPNO, with MP2's correction to the basis limit and ωB97M-V's solvation. The separate reactants are the cluster alone, and the etchant with its waters, each at 1 mol/L but for water, which is pure. Every method's barrier is along the path whose top is the lowest found by ωB97M-V, though it may start from a minimum beside that path, and every method's highest free energy is on that same path, which needn't be the lowest by the other methods. These calculations missed their check against measurements. ωB97M-V's barriers are 13 kJ/mol (17%) off on average for molecules in water, and order 49 of 53 clearly different pairs rightly, but its differences are about as far off as the measured ones are large. Against films' etch rates it's 27 kJ/mol (30%) off for Si, Ge and their compounds, and 44 (54%) too low for metals' oxides. It orders only 24 of 35 clear pairs of films rightly, and wrongly makes nitride faster than silica in dilute HF, and Ge slower than Si in H₂O₂.", {"for": ["OH⁻", "H₃O⁺ (hydrolysis)"], "about": "Water's own path also runs in such a bath, so a barrier above water's doesn't mean that this etchant slows the step."}, {"for": ["H₃O⁺ (hydrolysis)"], "about": "H₃O⁺ has to stay beside the bond, and one of its own few waters attacks, so its barrier is probably higher than in a bath. "}, {"for": ["HCl", "HBr"], "about": "The etchant's parts start together, and the cost of bringing them together from a dilute bath is left out."}, {"for": ["H₂O₂, as an oxidant"], "about": "In our oxidations by peroxides, ωB97M-V is on average 14 kJ/mol (about 12% of the barrier) above CCSD(T) at 100 highest saddles whose O–O is over 1.7 Å, by up to 49, but on average level with it at 292 shorter ones. So a barrier with a long O–O is probably too high, and its choice between two mechanisms with unlike O–O lengths is unreliable."}, {"for": ["H₂O₂, as an oxidant", "Br₂, as an oxidant"], "about": "The products' complex is the lowest oxidised form that was found, which may lie further steps beyond the last saddle."}], "members": [{"member": "water", "ωB97M-V": 67.7, "PBE0-D3(BJ)": 60.8, "r²SCAN-D4": 55.9, "LC-ωPBE-D3(BJ)": 66.4, "ωB97M-V in C-PCM": 70.4}, {"member": "OH⁻", "ωB97M-V": 47.2, "PBE0-D3(BJ)": 47.8, "r²SCAN-D4": 41.9, "LC-ωPBE-D3(BJ)": 52.6, "ωB97M-V in C-PCM": 34.4}, {"member": "H₃O⁺ (hydrolysis)", "ωB97M-V": 106.5, "PBE0-D3(BJ)": 101.3, "r²SCAN-D4": 98.2, "LC-ωPBE-D3(BJ)": 103.1, "ωB97M-V in C-PCM": 125.6}, {"member": "HF", "ωB97M-V": 63.6, "PBE0-D3(BJ)": 66.0, "r²SCAN-D4": 61.8, "LC-ωPBE-D3(BJ)": 66.8, "ωB97M-V in C-PCM": 75.0}, {"member": "H₃PO₄", "ωB97M-V": 73.5, "PBE0-D3(BJ)": 70.9, "r²SCAN-D4": 68.9, "LC-ωPBE-D3(BJ)": 73.9, "ωB97M-V in C-PCM": 79.8}, {"member": "HCl", "ωB97M-V": 56.4, "PBE0-D3(BJ)": 52.0, "r²SCAN-D4": 56.8, "LC-ωPBE-D3(BJ)": 57.5, "ωB97M-V in C-PCM": 64.5}, {"member": "HBr", "ωB97M-V": 62.2, "PBE0-D3(BJ)": 58.2, "r²SCAN-D4": 63.3, "LC-ωPBE-D3(BJ)": 62.2, "ωB97M-V in C-PCM": 70.7}, {"member": "H₂O₂, as an oxidant", "ωB97M-V": 121.7, "PBE0-D3(BJ)": 92.8, "r²SCAN-D4": 55.4, "LC-ωPBE-D3(BJ)": 142.5, "ωB97M-V in C-PCM": 125.3}, {"member": "Br₂, as an oxidant", "ωB97M-V": 28.0, "PBE0-D3(BJ)": 23.0, "r²SCAN-D4": 29.6, "LC-ωPBE-D3(BJ)": 24.0, "ωB97M-V in C-PCM": 35.2}], "agreement": {"margin": 4.0, "all methods": {"on_each_member's_sign": {"agree": 9, "disagree": 0}, "on_each_pair's_order": {"agree": 25, "disagree": 6, "too_close_to_tell": 5}}, "PBE0-D3(BJ) against ωB97M-V": {"on_each_member's_sign": {"agree": 9, "disagree": 0}, "on_each_pair's_order": {"agree": 32, "disagree": 2, "too_close_to_tell": 2}, "mean_difference": -6.0, "mean_absolute_difference_as_percent_of_the_mean_size": 9.6, "mean_absolute_difference_in_changes_between_members_as_percent_of_their_mean_size": 26.0}, "r²SCAN-D4 against ωB97M-V": {"on_each_member's_sign": {"agree": 9, "disagree": 0}, "on_each_pair's_order": {"agree": 26, "disagree": 6, "too_close_to_tell": 4}, "mean_difference": -10.6, "mean_absolute_difference_as_percent_of_the_mean_size": 16.1, "mean_absolute_difference_in_changes_between_members_as_percent_of_their_mean_size": 55.9}, "LC-ωPBE-D3(BJ) against ωB97M-V": {"on_each_member's_sign": {"agree": 9, "disagree": 0}, "on_each_pair's_order": {"agree": 34, "disagree": 0, "too_close_to_tell": 2}, "mean_difference": 2.47, "mean_absolute_difference_as_percent_of_the_mean_size": 6.3, "mean_absolute_difference_in_changes_between_members_as_percent_of_their_mean_size": 22.9}, "ωB97M-V in C-PCM against ωB97M-V": {"on_each_member's_sign": {"agree": 9, "disagree": 0}, "on_each_pair's_order": {"agree": 31, "disagree": 1, "too_close_to_tell": 4}, "mean_difference": 6.01, "mean_absolute_difference_as_percent_of_the_mean_size": 12.7, "mean_absolute_difference_in_changes_between_members_as_percent_of_their_mean_size": 27.9}}}, {"quantity": "the free energy of the whole reaction with the neutral reagent, between separate molecules with no explicit water at 25 °C, in kJ/mol", "methods_and_checks": ["Each cluster is a free molecule, whose name gives the bond that breaks after a dash, or as atoms 1 and 2 of its SMILES, and one step's rate isn't a film's etch rate. The functionals' values are def2-TZVPD single points by PySCF 2.15.1, in SMD water unless another continuum is named, on B3LYP-D4's structures, which a learned potential proposed, and with B3LYP-D4's vibrations. Any CCSD(T) is Psi4 1.11's DLPNO, with MP2's correction to the basis limit and ωB97M-V's solvation. The separate reactants are the cluster alone, and the etchant with its waters, each at 1 mol/L but for water, which is pure.", "Against eight measured equilibria, ωB97M-V's net reactions are 28 kJ/mol (109%) too favourable for the four in which HF replaces a borate's OH, and 6 (47%) off on average for the rest.", {"for": ["HF"], "about": "Against the NBS tables (Wagman et al., J. Phys. Chem. Ref. Data 11, Suppl. 2, 1982), ωB97M-V in SMD hydrates a lone HF 14 kJ/mol (43%) too weakly, and a water 4 kJ/mol (16%) too strongly, which by itself makes the side with HF too high."}], "members": [{"member": "water", "ωB97M-V": 16.5, "PBE0-D3(BJ)": 28.8, "r²SCAN-D4": 19.6, "LC-ωPBE-D3(BJ)": 19.8, "CCSD(T)": 22.8, "ωB97M-V in C-PCM": 15.9}, {"member": "HF", "ωB97M-V": -14.3, "PBE0-D3(BJ)": 0.0, "r²SCAN-D4": -12.0, "LC-ωPBE-D3(BJ)": -10.7, "CCSD(T)": -4.3, "ωB97M-V in C-PCM": -11.1}, {"member": "H₃PO₄", "ωB97M-V": 10.1, "PBE0-D3(BJ)": 21.9, "r²SCAN-D4": 15.0, "LC-ωPBE-D3(BJ)": 12.7, "CCSD(T)": 15.6, "ωB97M-V in C-PCM": 14.0}, {"member": "HCl", "ωB97M-V": -23.4, "PBE0-D3(BJ)": -15.8, "r²SCAN-D4": -20.3, "LC-ωPBE-D3(BJ)": -18.5, "CCSD(T)": -16.9, "ωB97M-V in C-PCM": -18.3}, {"member": "HBr", "ωB97M-V": -29.4, "PBE0-D3(BJ)": -23.8, "r²SCAN-D4": -26.8, "LC-ωPBE-D3(BJ)": -24.8, "CCSD(T)": -24.4, "ωB97M-V in C-PCM": -24.2}, {"member": "H₂O₂, as an oxidant", "ωB97M-V": -234.6, "PBE0-D3(BJ)": -218.4, "r²SCAN-D4": -228.6, "LC-ωPBE-D3(BJ)": -231.7, "CCSD(T)": -244.1, "ωB97M-V in C-PCM": -223.9}, {"member": "Br₂, as an oxidant", "ωB97M-V": -151.3, "PBE0-D3(BJ)": -145.3, "r²SCAN-D4": -149.0, "LC-ωPBE-D3(BJ)": -149.0, "CCSD(T)": -145.9, "ωB97M-V in C-PCM": -139.1}], "agreement": {"margin": 4.0, "all methods": {"on_each_member's_sign": {"agree": 6, "disagree": 0, "too_close_to_tell": 1}, "on_each_pair's_order": {"agree": 20, "disagree": 0, "too_close_to_tell": 1}}, "PBE0-D3(BJ) against ωB97M-V": {"on_each_member's_sign": {"agree": 6, "disagree": 0, "too_close_to_tell": 1}, "on_each_pair's_order": {"agree": 21, "disagree": 0}, "mean_difference": 10.5, "mean_absolute_difference_as_percent_of_the_mean_size": 15.4, "mean_absolute_difference_in_changes_between_members_as_percent_of_their_mean_size": 4.9}, "r²SCAN-D4 against ωB97M-V": {"on_each_member's_sign": {"agree": 7, "disagree": 0}, "on_each_pair's_order": {"agree": 21, "disagree": 0}, "mean_difference": 3.47, "mean_absolute_difference_as_percent_of_the_mean_size": 5.1, "mean_absolute_difference_in_changes_between_members_as_percent_of_their_mean_size": 1.5}, "LC-ωPBE-D3(BJ) against ωB97M-V": {"on_each_member's_sign": {"agree": 7, "disagree": 0}, "on_each_pair's_order": {"agree": 21, "disagree": 0}, "mean_difference": 3.46, "mean_absolute_difference_as_percent_of_the_mean_size": 5.0, "mean_absolute_difference_in_changes_between_members_as_percent_of_their_mean_size": 1.1}, "CCSD(T) against ωB97M-V": {"on_each_member's_sign": {"agree": 7, "disagree": 0}, "on_each_pair's_order": {"agree": 21, "disagree": 0}, "mean_difference": 4.17, "mean_absolute_difference_as_percent_of_the_mean_size": 10.1, "mean_absolute_difference_in_changes_between_members_as_percent_of_their_mean_size": 5.7}, "ωB97M-V in C-PCM against ωB97M-V": {"on_each_member's_sign": {"agree": 7, "disagree": 0}, "on_each_pair's_order": {"agree": 20, "disagree": 0, "too_close_to_tell": 1}, "mean_difference": 5.67, "mean_absolute_difference_as_percent_of_the_mean_size": 8.5, "mean_absolute_difference_in_changes_between_members_as_percent_of_their_mean_size": 5.0}}}]}